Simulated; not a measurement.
{"formula": "RbAgNbBr6", "space_group": "P-31c", "property": "Bader charges", "method": {"name": "r²SCAN+rVV10, with Bader's analysis of the density", "program": "our DFT code", "known_error": "In our tests on over 100 crystals, our DFT code's and VASP's mean charges of an element differed by 0.01 e in the median, and by about 0.3 e at most, in perchlorates, where our DFT code's match a calculation with all the electrons."}, "notes": ["A Bader charge is not an oxidation state: in a salt it's usually smaller, and in an alloy it also counts how the atoms share the space.", "Our own script averages the atoms' charges, and gives any maximum of the density on a bond between two like atoms of a non-metal or metalloid to those atoms.", "The remaining notes are on the crystal's structure and ground state.", "Without a U, the gap in r²SCAN+rVV10 of a compound with moments on an open d shell can be several times too narrow.", "r²SCAN+rVV10 can choose the wrong magnetic order, or give one to a crystal that really has none."], "caution": "The crystal's structure or ground state is in some doubt; see the notes after the results.", "structure": {"cell": {"a": 7.238, "c": 13.557}, "sites": [["Rb", "2b", 0, 0, 0], ["Ag", "2c", "1/3", "2/3", 0.25], ["Nb", "2d", "2/3", "1/3", 0.25], ["Br", "12i", 0.027, 0.3979, 0.6382]], "relaxed_in": "r²SCAN+rVV10", "starting_structure": "a calculated one from the Alexandria database"}, "values": {"mean_charges_e": {"Rb": 0.86, "Ag": 0.54, "Nb": 1.98, "Br": -0.56}, "mean_basin_volumes_Å3": {"Rb": 29.5, "Ag": 20.4, "Nb": 13.5, "Br": 39.2}}, "ground_state": {"method": "r²SCAN+rVV10", "program": "our DFT code", "energy_above_hull_meV_per_atom": 80, "magnetic_order": "ferromagnetic", "kind_of_order_is_decided_in_this_method": false}, "notes_on_the_results": {"notes": ["The basins leave out 3% of the cell, where the density is under 0.001 electrons per bohr³.", "The remaining notes are on the crystal's structure and ground state.", "The magnetic order is undecided, since the lowest states are too close to rank with confidence."]}, "run_times": {"this_property": ["Our DFT code, r²SCAN+rVV10 single point with Bader charges (18 atoms, 100 k-points, spin-polarised): 52 s on 16 vCPUs (Intel Xeon)."]}}